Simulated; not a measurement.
{"material": "amorphous Si₂N₂O", "defect": "interstitial Ag", "method": "These results are calculated by density functional theory, in the hybrid HSE06 unless a key names another functional. The film is modelled by 6 periodic cells, with no surface, which were chosen from 32 for a low energy, a wide gap and few dangling bonds. First the learned potential PET-MAD-S 1.6 quenched 1 from the melt at about 60 K/ps, with springs to keep hot anions from pairing; learned NEP potentials quenched 5 from the melt at about 4 K/ps and a chosen density, with springs against gas molecules, and the learned PET-MAD-S 1.6 annealed those. r²SCAN then aged each by keeping whichever of over 100 local disturbances lowered it, and r²SCAN+rVV10 relaxed it to zero stress. Plain r²SCAN then relaxed its atoms once more. Each site is a random hollow of a cell. The film only relaxes about the defect, and isn't melted or annealed with it, so an impurity that was there during growth may be bonded otherwise. The search can move the defect by a bond or more, and to another place at each charge. Our plane-wave PAW DFT code relaxed each charge at fixed volume and spin, first in r²SCAN (500 eV) from distorted starts and from the neighbouring charges' structures, and then in HSE06 (450 eV) from the best of those, at the k-point (¼, ¼, ¼), with Γ too for the band edges. Spin–orbit coupling and zero-point motion are left out. Charged cells have Kumagai and Oba's correction, and vertical levels that of Gake et al., both in our own code, with the film's dielectric constants from perturbation theory in r²SCAN, at Γ in one to three of its cells.", "known_error": "In our tests, mostly on vacancies, H and main-group guests in oxides and nitrides, a site's thermodynamic level in HSE06 moved by 0.05 eV in VASP at the same structures (root mean square), by 0.2 in a cell four times as large, and by 0.2 with 60% more starts, which moved a mean of six sites by 0.1. Most hardly moved, and a few by 1 eV or more. Those starts moved HSE06's vertical levels by 0.4 eV, and formation energies in both HSE06 and r²SCAN by 0.2, apart from two sites in Si₃N₄. Where we compared them, HSE06's gaps of such cells lay from about 1.5 eV under measured ones (SiO₂ and AlN) to about 1 over (Nb₂O₅), so whether a level near an edge is in a real film's gap isn't settled.", "check_against_measurements": "We found no measured level of an identified defect in an amorphous nitride. In HSE06, eleven vertical levels in amorphous oxides were 0.9 eV from measured absorption, photoemission and detrapping energies (root mean square), which misses our bar of 0.6, though an absorption also has the attraction that these leave out. The error in a change was 1.2 eV, against 2.1 for predicting none. HSE06's thermodynamic levels in two silicate glasses failed against redox potentials in melts: under 80% of pairs were in order, and changes were worse than predicting none. A melt compensates each charge and these cells don't, and the errors follow the defect's charge, by about 1 eV for each unit.", "definitions": "A level is the Fermi level at which two relaxed charges are equal in energy, whatever barrier lies between them. A vertical level keeps the atoms of its first charge, and has no attraction between electron and hole. Each method's edges are its own highest filled and lowest empty levels of the same cell with nothing added. They can be tail states, and they and the film's own traps can lie on the miscoordinated atoms that a fast quench leaves. U is the level at which a charge gains an electron less that at which it loses one. It is given only at sites where every carrier is on or beside the defect, and the spin on the Ag changes in both steps with no bond between anions made or broken, so its mean needn't be the difference of the mean levels. A carrier counts as spread if under about half of it lies in a sphere of 15 atoms' volume. So small a cell can't hold a shallow, hydrogen-like state. A state with no unpaired electron is spin-restricted. Each method has its own state of each charge, which is the lowest that it found, except that one with a spread carrier has to be 0.7 eV lower to count, and one with a carrier trapped elsewhere 0.5 eV. Charges that weren't tried can be lower, as the film itself can trap further carriers. A bond is any contact within 0.45 Å of the covalent radii's sum that no third atom bridges at over 80°. Formation energies have the Fermi level at the method's own valence edge, and exchange atoms with fcc Ag. They leave out what the glass itself gained, where undoing the defect shows a gain. If the Ag held all the change, its formal valence would be the charge. An atom's spin or share is that in its Voronoi cell.", "charges_tried": ["+2", "+1", "0", "−1"], "charges_left_out_as_too_large_for_the_cell": ["+3"], "site": "4 of 6", "place_angstrom": [7.11, 7.57, 9.87], "the_host_cells_atoms_by_number_of_bonds_in_r2scan": {"N": {"2": 1, "3": 42, "4": 1}, "O": {"2": 21, "3": 1}, "Si": {"4": 43, "5": 1}}, "structure_before_relaxing_made_from_the_r2scan_host": {"lattice_angstrom": [[10.914, -0.054, 0.13], [-0.053, 10.966, 0.241], [0.13, 0.241, 10.804]], "positions_angstrom": {"N1": [7.07, 7.89, 7.65], "N2": [8.35, 8.56, 3.06], "N3": [9.15, 5.31, 3.82], "N4": [4.66, 2.95, 1.29], "N5": [0.16, 7.31, 9.92], "N6": [0.18, 7.77, 3.77], "N7": [9.4, 1.36, 2.13], "N8": [4.72, 7.59, 9.45], "N9": [7.15, 4.11, 5.3], "N10": [1.96, 6.48, 0.44], "N11": [10.13, 6.5, 1.86], "N12": [2.48, 6.41, 8.42], "N13": [0.32, 10.53, 9.38], "N14": [7.04, 9.57, 5.29], "N15": [10.69, 0.41, 7.08], "N16": [4.58, 2.88, 9.33], "N17": [0.65, 8.8, 1.21], "N18": [1.11, 5.06, 3.79], "N19": [4.57, 0.67, 7.57], "N20": [6.7, 1.43, 5.86], "N21": [6.26, 9.37, 9.93], "N22": [10.74, 10.15, 3.73], "N23": [9.74, 8.45, 8.15], "N24": [2.72, 9.41, 2.91], "N25": [6.81, 4.29, 10.28], "N26": [9.08, 0.67, 4.9], "N27": [0.22, 2.04, 4.36], "N28": [8.83, 8.58, 10.92], "N29": [4.14, 2.86, 6.56], "N30": [2.09, 1.67, 8.58], "N31": [4.63, 4.91, 4.65], "N32": [6.81, 4.12, 2.55], "N33": [9.22, 5.74, 6.67], "N34": [9.28, 2.9, 6.58], "N35": [4.42, 7.42, 1.33], "N36": [1.86, 0.17, 0.3], "N37": [9.03, 4.03, 0.93], "N38": [4.16, 11.0, 5.42], "N39": [3.83, 0.69, 2.48], "N40": [4.1, 5.25, 10.42], "N41": [7.07, 0.14, 3.15], "N42": [5.15, 9.08, 3.41], "N43": [2.75, 3.19, 3.56], "N44": [4.99, 5.14, 7.8], "O45": [4.12, 9.87, 0.55], "O46": [9.26, 8.27, 5.68], "O47": [2.71, 5.19, 6.16], "O48": [7.08, 1.91, 0.96], "O49": [8.5, 10.62, 9.13], "O50": [2.2, 10.32, 7.25], "O51": [0.53, 4.55, 7.42], "O52": [0.39, 3.21, 2.02], "O53": [0.66, 7.03, 6.59], "O54": [3.16, 6.91, 3.8], "O55": [2.4, 3.08, 10.89], "O56": [7.64, 10.5, 0.95], "O57": [7.62, 6.35, 1.67], "O58": [9.33, 3.99, 8.99], "O59": [6.92, 3.19, 7.84], "O60": [5.27, 2.46, 3.88], "O61": [7.24, 6.82, 5.12], "O62": [8.61, 6.26, 9.69], "O63": [4.64, 9.01, 7.33], "O64": [10.91, 2.27, 10.65], "O65": [2.31, 8.95, 9.78], "O66": [3.49, 5.1, 2.18], "Si67": [10.14, 1.57, 5.9], "Si68": [4.92, 8.69, 10.79], "Si69": [10.18, 0.81, 3.57], "Si70": [3.12, 10.66, 1.51], "Si71": [9.83, 4.28, 7.47], "Si72": [10.1, 2.67, 1.21], "Si73": [4.06, 10.4, 3.85], "Si74": [8.49, 4.71, 10.17], "Si75": [4.24, 4.56, 6.29], "Si76": [7.34, 8.14, 6.09], "Si77": [5.95, 3.99, 4.05], "Si78": [0.45, 7.12, 0.78], "Si79": [3.76, 2.05, 8.1], "Si80": [3.02, 5.13, 3.75], "Si81": [7.46, 0.29, 4.84], "Si82": [9.49, 7.61, 9.65], "Si83": [1.08, 3.31, 3.5], "Si84": [1.27, 9.93, 10.63], "Si85": [4.96, 1.43, 6.0], "Si86": [6.85, 9.4, 3.58], "Si87": [3.91, 3.59, 10.72], "Si88": [3.82, 10.33, 7.02], "Si89": [7.53, 2.85, 6.39], "Si90": [4.01, 2.37, 2.79], "Si91": [1.83, 7.37, 9.63], "Si92": [4.12, 6.09, 8.93], "Si93": [8.19, 5.49, 5.26], "Si94": [9.91, 10.19, 8.44], "Si95": [7.82, 0.76, 1.75], "Si96": [9.74, 8.76, 4.12], "Si97": [0.96, 9.08, 2.88], "Si98": [5.79, 8.5, 8.45], "Si99": [8.3, 4.97, 2.28], "Si100": [8.69, 7.56, 1.66], "Si101": [5.88, 3.93, 8.82], "Si102": [3.5, 6.02, 0.91], "Si103": [1.57, 5.78, 7.13], "Si104": [6.31, 3.32, 1.07], "Si105": [1.55, 1.88, 10.25], "Si106": [3.93, 7.98, 2.88], "Si107": [10.0, 7.32, 6.88], "Si108": [7.79, 9.88, 10.4], "Si109": [1.26, 0.34, 7.84], "Si110": [10.73, 6.05, 3.49], "Ag111": [7.11, 7.57, 9.87]}}, "gap_in_hse06_ev": 4.78, "gap_in_r2scan_ev": 3.81, "levels": [{"charges": "+2/+1", "above_valence_edge_in_hse06_ev": -0.17, "below_conduction_edge_in_hse06_ev": 4.94, "above_valence_edge_in_r2scan_ev": -0.66, "notes_on_hse06": ["Here it lies below the valence edge, so charge +2 is at best metastable.", "Here a carrier lies mainly on the film's atoms beyond the defect's first neighbours at charge +2, in a trap that the film has anyway or that the defect made."]}, {"charges": "+1/0", "above_valence_edge_in_hse06_ev": 3.7, "below_conduction_edge_in_hse06_ev": 1.08, "above_valence_edge_in_r2scan_ev": 2.95, "notes_on_hse06": ["Here a carrier lies mainly on the film's atoms beyond the defect's first neighbours at charge 0, in a trap that the film has anyway or that the defect made."]}, {"charges": "0/−1", "above_valence_edge_in_hse06_ev": 2.81, "below_conduction_edge_in_hse06_ev": 1.97, "above_valence_edge_in_r2scan_ev": 2.19, "notes_on_hse06": ["Here a carrier lies mainly on the film's atoms beyond the defect's first neighbours at charge 0, in a trap that the film has anyway or that the defect made."]}, {"charges": "+1/−1", "above_valence_edge_in_hse06_ev": 3.25, "below_conduction_edge_in_hse06_ev": 1.52, "above_valence_edge_in_r2scan_ev": 2.57}], "vertical_levels": [{"from_charge": "−1", "to_charge": "0", "above_valence_edge_in_hse06_ev": 0.67, "below_conduction_edge_in_hse06_ev": 4.11}], "states_in_hse06": [{"charge": "+2", "unpaired_electrons": 1, "carriers": "some trapped elsewhere in the film", "formation_energy_in_r2scan_ev": 0.96, "correction_included_in_hse06_ev": 1.59, "bonds_of_the_added_Ag": "O at 2.27, N at 2.35, N at 2.36, O at 2.54 Å", "atoms_with_most_spin": [{"atom": "N1", "spin": 0.65, "from_the_added_atom_angstrom": 3.5, "bonds": "Si at 1.68, Si at 1.70 Å"}, {"atom": "N23", "spin": 0.23, "from_the_added_atom_angstrom": 4.5, "bonds": "Si at 1.75, Si at 1.76, Si at 1.85 Å"}], "unpaired_electrons_tried_in_either_method": [1], "starts": {"HSE06": 2, "r²SCAN": 17}, "largest_force_ev_per_angstrom": 0.018, "relaxed_positions_of_atoms_that_moved_over_0.15_angstrom": {"N23": [9.54, 8.43, 8.15], "N35": [4.3, 7.48, 1.27], "Ag111": [6.36, 6.51, 10.77]}}, {"charge": "+1", "unpaired_electrons": 0, "carriers": "on or beside the defect", "lowest_of_the_charges_tried_at_fermi_levels": "below 3.25 eV", "formation_energy_in_r2scan_ev": 0.3, "correction_included_in_hse06_ev": 0.55, "bonds_of_the_added_Ag": "O at 2.30, N at 2.34, N at 2.36, O at 2.50 Å", "unpaired_electrons_tried_in_either_method": [0, 2], "starts": {"HSE06": 1, "r²SCAN": 11}, "largest_force_ev_per_angstrom": 0.017, "relaxed_positions_of_atoms_that_moved_over_0.15_angstrom": {"Ag111": [6.41, 6.55, 10.68]}}, {"charge": "0", "unpaired_electrons": 1, "carriers": "some trapped elsewhere in the film", "formation_energy_in_r2scan_ev": 3.24, "bonds_of_the_added_Ag": "O at 2.27, N at 2.33, N at 2.38, O at 2.51 Å", "atoms_with_most_spin": [{"atom": "Si86", "spin": 0.5, "from_the_added_atom_angstrom": 4.6, "bonds": "N at 1.78, N at 1.81, N at 1.82, N at 1.90 Å"}, {"atom": "N2", "spin": 0.11, "from_the_added_atom_angstrom": 4.4, "bonds": "Si at 1.69, Si at 1.70, Si at 1.90 Å"}], "unpaired_electrons_tried_in_either_method": [1], "starts": {"HSE06": 2, "r²SCAN": 13}, "largest_force_ev_per_angstrom": 0.021, "relaxed_positions_of_atoms_that_moved_over_0.15_angstrom": {"N14": [7.03, 9.53, 5.14], "N42": [4.98, 9.1, 3.57], "O56": [7.83, 10.58, 0.84], "Si86": [6.77, 9.32, 3.37], "Ag111": [6.43, 6.57, 10.73]}}, {"charge": "−1", "unpaired_electrons": 0, "carriers": "on or beside the defect", "lowest_of_the_charges_tried_at_fermi_levels": "above 3.25 eV", "formation_energy_in_r2scan_ev": 5.43, "correction_included_in_hse06_ev": -0.1, "bonds_of_the_added_Ag": "N at 2.17, O at 2.23, N at 2.44, Si at 2.86, Si at 2.92 Å", "shortest_new_or_shortened_unbridged_contacts_between_the_films_cations": ["Si68–Si86 at 2.62 Å"], "unpaired_electrons_tried_in_either_method": [0], "starts": {"HSE06": 1, "r²SCAN": 22}, "largest_force_ev_per_angstrom": 0.036, "relaxed_positions_of_atoms_that_moved_over_0.15_angstrom": {"N1": [7.0, 8.2, 7.67], "N8": [4.84, 7.39, 9.48], "N14": [7.05, 9.52, 5.06], "N21": [6.28, 9.42, 10.14], "N35": [4.44, 7.58, 1.49], "N38": [4.1, 11.01, 5.56], "N39": [3.61, 0.76, 2.7], "N42": [4.93, 9.11, 3.66], "O45": [4.31, 10.17, 0.87], "O56": [8.07, 10.64, 0.79], "O62": [8.74, 6.19, 9.66], "O63": [4.49, 9.01, 7.57], "Si68": [5.58, 9.21, 11.76], "Si70": [3.06, 10.73, 1.66], "Si73": [3.89, 10.42, 4.01], "Si86": [6.7, 9.36, 3.22], "Si98": [5.71, 8.55, 8.65], "Si102": [3.63, 6.16, 0.87], "Si106": [3.8, 8.03, 3.01], "Ag111": [6.44, 6.62, 10.72]}}]}